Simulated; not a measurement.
{"formula": "LaMg2Rh2", "space_group": "P4/mbm", "property": "plasma frequency and Fermi velocity", "method": {"name": "r²SCAN", "program": "The DFT code and BoltzTraP2 26.3.1", "known_error": "In our tests on 28 metals, its plasma frequencies missed the measured ones by 13% in the median and were mostly too high, most of all in the magnets Fe and FeSn, at 1.7 and 2.6 times the measured."}, "notes": ["BoltzTraP2 interpolated the bands from 120 irreducible k-points. The sums over the Fermi surface are at 300 K, without spin–orbit coupling. The plasma frequency is Drude's, unscreened. All electrons are taken to have one mean free path λ, which isn't calculated. Correlations that make electrons heavier are left out."], "values": {"plasma_frequency_eV": 3.92, "rms_fermi_velocity_1e5_m_per_s": 6.08, "resistivity_times_mean_free_path_1e-16_ohm_m2": 20.1, "lowest_plasma_frequency_eV": 3.49, "highest_plasma_frequency_eV": 4.68, "resistivity_times_mean_free_path_along_best_axis_1e-16_ohm_m2": 14.3, "resistivity_times_mean_free_path_along_worst_axis_1e-16_ohm_m2": 25.2}, "structure": {"cell": {"a": 7.686, "c": 3.168}, "sites": [["La", "2a", 0, 0, 0], ["Mg", "4h", 0.1296, 0.6296, 0.5], ["Rh", "4g", 0.3347, 0.8347, 0]], "relaxed_in": "r²SCAN", "starting_structure": "a calculated one from the Alexandria database"}, "ground_state": {"method": "r²SCAN", "program": "dft", "energy_above_hull_meV_per_atom": 46, "magnetic_order": "none"}, "notes_on_the_results": {"notes": ["The plasma frequency is 3.49 eV in the ab plane and 4.68 along c, with a root mean square of 3.92. On their own k-mesh, these sums have 0.30 states per eV and atom at the Fermi level.", "The resistivity times λ is 25.2 × 10⁻¹⁶ Ω m² in the ab plane and 14.3 along c, with a harmonic mean of 20.1."]}, "run_times": {"this_property": ["r²SCAN single point with band energies (10 atoms, 252 k-points, bands at 54 k-points): 17 s on 4 vCPUs (AMD EPYC).", "r²SCAN single point with band energies, 2 runs (10 atoms, 252 k-points): 9 s (bands at 120 k-points) and 19 s (bands at 320 k-points) on 16 vCPUs (AMD EPYC).", "BoltzTraP2, band interpolation and Boltzmann transport, 2 runs (10 atoms): 8 s (8 bands, 120 irreducible k-points) and 10 s (7 bands, 54 irreducible k-points) on 4 vCPUs (Intel Xeon).", "Together these used 9.8 vCPU-minutes."]}}